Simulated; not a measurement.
{"formula": "Nb2RuPdSn2", "space_group": "I-42d", "property": "infrared spectrum", "method": {"name": "r²SCAN, from the harmonic vibrations at Γ and the Born charges", "program": "dft", "known_error": "In our tests of r²SCAN on 200 measured infrared and Raman lines of 41 crystals, half of the frequencies were within 1.6% and nine in ten within 7%, soft ones worst, but no intensity was compared with a measurement."}, "notes": ["By symmetry, the optical modes are 2A1 + 4B1, seen in Raman spectra alone; 5B2 + 9E, seen in both Raman and infrared spectra; and 4A2, seen in neither.", "The lines are at their harmonic, transverse frequencies. Stability away from Γ wasn't calculated. Intensities are areas, averaged over directions and for a mole of the formula as it's written. A relative one has the largest as 100, and is null where symmetry forbids the line. Brackets give the direction of the field that is absorbed. Only the main shares of the kinetic energy are given.", "The values leave out spin–orbit coupling.", "The remaining notes are on the crystal's structure and ground state.", "In an intermetallic compound, boride, carbide or silicide of a transition metal, the gap in r²SCAN can be too wide as well as too narrow."], "caution": "Some of these results are doubtful; see the notes after them.", "structure": {"cell": {"a": 6.203, "c": 12.373}, "sites": [["Nb", "8d", 0.2377, 0.25, 0.125], ["Ru", "4a", 0, 0, 0], ["Pd", "4b", 0, 0, 0.5], ["Sn", "8d", 0.7477, 0.25, 0.125]], "relaxed_in": "r²SCAN", "starting_structure": "a calculated one from the Open Quantum Materials Database"}, "values": {"infrared_active_lines": 14, "strongest_line_cm-1": 232, "its_intensity_km_per_mol": 1163, "total_intensity_km_per_mol": 3471, "highest_polar_longitudinal_frequency_cm-1": 265, "lines": [{"frequency_cm-1": 100, "symmetry": "B2 (∥ c)", "relative_intensity": 2, "raman_active": true, "kinetic_energy": "Sn 62%, Ru 15%"}, {"frequency_cm-1": 102, "symmetry": "E (⊥ c)", "relative_intensity": 0, "raman_active": true, "kinetic_energy": "Sn 60%, Pd 19%"}, {"frequency_cm-1": 105, "symmetry": "B1", "relative_intensity": null, "raman_active": true, "kinetic_energy": "Sn 64%, Pd 17%"}, {"frequency_cm-1": 111, "symmetry": "A2", "relative_intensity": null, "raman_active": false, "kinetic_energy": "Sn 62%, Nb 38%"}, {"frequency_cm-1": 125, "symmetry": "A1", "relative_intensity": null, "raman_active": true, "kinetic_energy": "Sn 69%, Nb 31%"}, {"frequency_cm-1": 126, "symmetry": "E (⊥ c)", "relative_intensity": 0, "raman_active": true, "kinetic_energy": "Sn 68%, Pd 17%"}, {"frequency_cm-1": 128, "symmetry": "A2", "relative_intensity": null, "raman_active": false, "kinetic_energy": "Sn 71%, Nb 29%"}, {"frequency_cm-1": 159, "symmetry": "B1", "relative_intensity": null, "raman_active": true, "kinetic_energy": "Nb 55%, Pd 35%"}, {"frequency_cm-1": 159, "symmetry": "B2 (∥ c)", "relative_intensity": 3, "raman_active": true, "kinetic_energy": "Nb 60%, Pd 27%"}, {"frequency_cm-1": 165, "symmetry": "E (⊥ c)", "relative_intensity": 0, "raman_active": true, "kinetic_energy": "Pd 46%, Nb 46%"}, {"frequency_cm-1": 180, "symmetry": "E (⊥ c)", "relative_intensity": 33, "raman_active": true, "kinetic_energy": "Nb 88%"}, {"frequency_cm-1": 183, "symmetry": "E (⊥ c)", "relative_intensity": 0, "raman_active": true, "kinetic_energy": "Nb 47%, Sn 34%, Ru 15%"}, {"frequency_cm-1": 183, "symmetry": "B2 (∥ c)", "relative_intensity": 5, "raman_active": true, "kinetic_energy": "Sn 50%, Nb 48%"}, {"frequency_cm-1": 188, "symmetry": "E (⊥ c)", "relative_intensity": 0, "raman_active": true, "kinetic_energy": "Ru 37%, Pd 35%"}, {"frequency_cm-1": 213, "symmetry": "E (⊥ c)", "relative_intensity": 43, "raman_active": true, "kinetic_energy": "Pd 42%, Sn 24%, Nb 17%"}, {"frequency_cm-1": 216, "symmetry": "B2 (∥ c)", "relative_intensity": 92, "raman_active": true, "kinetic_energy": "Ru 52%, Nb 19%"}, {"frequency_cm-1": 216, "symmetry": "B1", "relative_intensity": null, "raman_active": true, "kinetic_energy": "Pd 45%, Ru 36%"}, {"frequency_cm-1": 220, "symmetry": "E (⊥ c)", "relative_intensity": 19, "raman_active": true, "kinetic_energy": "Sn 35%, Nb 32%, Ru 17%"}, {"frequency_cm-1": 220, "symmetry": "A2", "relative_intensity": null, "raman_active": false, "kinetic_energy": "Nb 62%, Sn 38%"}, {"frequency_cm-1": 228, "symmetry": "A1", "relative_intensity": null, "raman_active": true, "kinetic_energy": "Nb 69%, Sn 31%"}, {"frequency_cm-1": 228, "symmetry": "B2 (∥ c)", "relative_intensity": 0, "raman_active": true, "kinetic_energy": "Nb 35%, Sn 34%, Pd 25%"}, {"frequency_cm-1": 229, "symmetry": "A2", "relative_intensity": null, "raman_active": false, "kinetic_energy": "Nb 71%, Sn 29%"}, {"frequency_cm-1": 231, "symmetry": "B1", "relative_intensity": null, "raman_active": true, "kinetic_energy": "Ru 47%, Sn 28%, Nb 23%"}, {"frequency_cm-1": 232, "symmetry": "E (⊥ c)", "relative_intensity": 100, "raman_active": true, "kinetic_energy": "Ru 66%, Sn 16%, Nb 16%"}]}, "ground_state": {"method": "r²SCAN", "program": "dft", "energy_above_hull_meV_per_atom": 2, "magnetic_order": "none"}, "notes_on_the_results": {"notes": ["The second strongest line, at 216 cm⁻¹, is 92% as strong as the strongest, so a small error could make them change places.", "The Born charges, as means over directions and each element's atoms, are 4.43 for Nb, −7.41 for Ru, −4.28 for Pd and 1.42 for Sn. A line's dipole needn't follow from the mean Born charges, since their principal values run from 3.55 to 5.48 for Nb."]}, "run_times": {"this_property": ["r²SCAN DFPT Γ-point phonons, permittivity and Born charges with their ground state (12 atoms, 5×5×5 k-mesh, 7×7×7 k-mesh for the density and further k-points of its own for the field's response): 2.4 min on 16 vCPUs (Intel Xeon)."]}}